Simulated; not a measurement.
{"formula": "Y5Ga2Bi", "space_group": "I4/mcm", "property": "plasma frequency and Fermi velocity", "method": {"name": "r²SCAN", "program": "The DFT code and BoltzTraP2 26.3.1", "known_error": "In our tests on 28 metals, its plasma frequencies missed the measured ones by 13% in the median and were mostly too high, most of all in the magnets Fe and FeSn, at 1.7 and 2.6 times the measured."}, "notes": ["BoltzTraP2 interpolated the bands from 330 irreducible k-points. The sums over the Fermi surface are at 300 K, without spin–orbit coupling. The plasma frequency is Drude's, unscreened. All electrons are taken to have one mean free path λ, which isn't calculated. Correlations that make electrons heavier are left out."], "structure": {"cell": {"a": 8.109, "c": 13.198}, "sites": [["Y", "4c", 0, 0, 0], ["Y", "16l", 0.1531, 0.6531, 0.14], ["Ga", "8h", 0.3509, 0.8509, 0], ["Bi", "4a", 0, 0, 0.25]], "relaxed_in": "r²SCAN", "starting_structure": "a calculated one from the Alexandria database"}, "values": {"plasma_frequency_eV": 2.07, "rms_fermi_velocity_1e5_m_per_s": 2.53, "resistivity_times_mean_free_path_1e-16_ohm_m2": 31.3, "lowest_plasma_frequency_eV": 1.88, "highest_plasma_frequency_eV": 2.41, "resistivity_times_mean_free_path_along_best_axis_1e-16_ohm_m2": 23.0, "resistivity_times_mean_free_path_along_worst_axis_1e-16_ohm_m2": 38.1}, "ground_state": {"method": "r²SCAN", "program": "dft", "energy_above_hull_meV_per_atom": 5, "magnetic_order": "none"}, "notes_on_the_results": {"notes": ["The plasma frequency is 1.88 eV in the ab plane and 2.41 along c, with a root mean square of 2.07. On their own k-mesh, these sums have 0.70 states per eV and atom at the Fermi level.", "The resistivity times λ is 38.1 × 10⁻¹⁶ Ω m² in the ab plane and 23.0 along c, with a harmonic mean of 31.3."]}, "run_times": {"this_property": ["r²SCAN single point with band energies, 7 runs (16 atoms, 5×5×5 k-mesh): from 9 s (bands at 27 k-points) to 42 s (bands at 320 k-points) on 16 vCPUs (AMD EPYC), summing to 3.3 min.", "BoltzTraP2, band interpolation and Boltzmann transport, 4 runs (16 atoms, 8 bands): from 2 s (27 irreducible k-points) to 3 s (330 irreducible k-points) on 4 vCPUs (Intel Xeon), summing to 10 s.", "Together these used 53 vCPU-minutes."]}}